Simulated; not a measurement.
{"reaction": "[MoO₂(OH)(H₂O)₃]⁺ + e⁻ ⇌ [MoO(OH)₃(H₂O)] + H₂O", "what": "Reduction of Mo(VI) with only water's ligands, at a net charge of +1, to Mo(V), with no proton", "about": "An equilibrium in water at 25 °C and infinite dilution, of the sort that decides what wet etches, cleans and polishes dissolve and keep in solution. A complex here has one central atom, and is given in its lowest form found, with whatever number of bound waters that has. Ions and ligands are crossed to fill series, so many of these species would really precipitate, polymerise or react further, or form too slowly to be seen, and none of that is considered.", "series": ["Reduction of M(VI) with only water's ligands, at a net charge of +1, to M(V), with no proton", "Reduction of Mo(VI) with only water's ligands, at a net charge of q, to Mo(V), with no proton"], "method": {"solvent": "There are two models of the water, both inside a continuum. The fuller one gives each solute 12 explicit outer waters, beyond any that are bound to its centre. The other has no outer waters. The continuum has no hydrogen bonds, and hydrates small or highly charged ions too weakly, so without outer waters a reaction that neutralises charge is often too favourable by many powers of ten.", "structures": "The learned potential OrbMol-v2, with a cheap continuum and corrections from DFT, searched the number of bound waters, the donors, the protons' places, the shape and the conformation. The lowest forms were then relaxed in B3LYP-D4 by PySCF, in C-PCM water with SMD's radii, with def2-SVP on H to F, def2-TZVP on heavier atoms (less the main groups' f functions), and diffuse functions on N, chalcogens and halogens. They were ranked by their free energy in ωB97M-V, the main method, less 8 kJ/mol for each bound water, which is our estimate of its gain from outer waters. The lowest was given outer waters, as were any close second and any likely form with one or two more bound waters, which may last only among outer ones. The lowest of those was then taken, by that method and the potential's vibrations, or by DFT's own where those were in doubt. It's used in every method. The model with no outer waters uses the form from which that cluster was begun, which needn't be its own lowest. Except under its clusters, a species is described below as it is with no outer waters.", "outer_waters": "The learned potential searched about 250 arrangements of the outer waters on that form, and B3LYP-D4 relaxed the whole of the likeliest cluster in which the solute keeps its protons and ligands. Its vibrations are from one-sided differences of DFT's forces, less the potential's estimate of their anharmonic error. A solute X has the chemical potential of X(H₂O)₁₂, less that of (H₂O)₁₂ at a twelfth of the liquid's concentration. One minimum so stands for the liquid's many arrangements. Bound waters may come off as it relaxes, which leaves more than 12 outer ones, and those further ones are subtracted at water's own chemical potential. The solute's conformation isn't searched again among the waters, so it may keep an inner hydrogen bond that they would really open. A free ligand, or an ion with only water's ligands, usually has the mean of two or three independent searches. Any CCSD(T) value with outer waters is ωB97M-V's, plus what CCSD(T) changes in the reaction without them, in which each proton is for this counted as H₃O⁺ less H₂O. There is none if a species has another form among the waters.", "free_energies": "All methods share the terms for nuclear motion: a rigid rotor with B3LYP-D4's unscaled harmonic vibrations, from differences of its forces, with Grimme's free-rotor entropy for modes under about 100 cm⁻¹. Small imaginary wavenumbers, which waters' nearly free turns often give, count as real. The terms include the spin's multiplicity and the symmetry number, which for a complex and its clusters is that of its donors on the nearest ideal polyhedron, halved if it's chiral and its ligand isn't. A linear complex has the whole molecule's, if that is larger. Other forms, conformers and orbital degeneracy aren't counted. Solutes are at 1 mol/L, and water is the pure liquid.", "stand_ins": "So it searched again, with a closed-shell element standing in for the centre, for the outer waters of [MoO₂(OH)(H₂O)₃]⁺, and for the outer waters of [MoO(OH)₃(H₂O)]. DFT relaxed both results with the real element, and the second was taken if it was clearly lower or a new form.", "energies": "Final energies are single points by PySCF, in the def2-TZVPD basis with density fitting, in SMD's continuum of water at 25 °C, with SMD18's radii for Br and I and at least 2 Å for each metal. Elements past Kr have def2's scalar-relativistic core potentials, and there is no other relativity, no spin–orbit coupling and no counterpoise correction. The second continuum is C-PCM, with 1.2 times the van der Waals radii (1.32 Å for H, and at least 2.4 Å for metals) and no surface tensions. The values in a vacuum are on the same structures. There most ions with two or more negative charges don't bind their last electrons, which only the basis holds in. Open shells are unrestricted. Several fillings of the centre's open shell were tried where its levels lie close.", "water": "With outer waters, a water molecule's chemical potential is the step from (H₂O)₁₂ to (H₂O)₁₃, by the means of about 16 searches of each. Without them, it's that of one molecule in the continuum, at 55.34 mol/L.", "protons": "With outer waters, the proton's chemical potential is calculated, as the step from (H₂O)₁₂ to H⁺(H₂O)₁₂. Without them it isn't calculated: its hydration free energy is −1112.5 kJ/mol, which Tissandier and colleagues derived from measurements (as given by Kelly, Cramer and Truhlar, J. Phys. Chem. B 111, 408).", "electrons": "The electron is at the standard hydrogen electrode, with H₂ gas at 1 bar calculated in the same method.", "properties": "Charges, spins and Wiberg's bond orders are of ωB97M-V's orbitals in SMD, in intrinsic atomic orbitals that are built on the free atoms' Hartree–Fock orbitals. The frontier levels are that calculation's too, where the lowest empty one is often a diffuse state, and the dipole is about the centre of mass.", "tests": "Of 464 species that were searched again with twice the starts, 13 came out over 14 kJ/mol lower with outer waters, which is 2.5 powers of ten in a constant, and 13 as much higher. The largest fall was 25 kJ/mol. Of 925 searches of outer waters on ions that had several, 1 ended over 25 kJ/mol above their middle one, or the lower of two. Such a stray is left out, but wouldn't be noticed in a complex with a ligand, which nearly always has only one. In 189 reactions with no outer waters, ωB97M-V/def2-QZVPPD was 2.9 kJ/mol from the main method on average (4.2% of their free energies' mean size). In 189 reactions with no outer waters, ωB97M-V by Psi4 was 0.9 kJ/mol from the main method on average (1.3% of their free energies' mean size).", "runs": "The runs below include those on rival forms, whose warnings needn't apply to the forms that are used."}, "results": [{"model": "with 12 outer waters", "equation": "[MoO₂(OH)(H₂O)₃]⁺ + e⁻ ⇌ [MoO(OH)₃(H₂O)] + H₂O", "known_error": "Against 76 potentials that were measured, or follow from measured constants, ωB97M-V's values with 12 outer waters were 0.20 V off on average (34% of their mean size), with a mean error of +0.12. The other methods' average misses were: PBE0-D3(BJ) 0.19, r²SCAN-D4 0.31, CCSD(T) 0.08 (on 12). Between like-charged cases that differ only in the ion or the ligand, the 104 changes were off by 35% of their measured mean size, and 96% of the 83 of 0.2 V or more had the right sign. Within one oxidation state, the 46 changes were off by 14% of their measured mean size, and 100% of the 35 of 0.2 V or more had the right sign. The check of ωB97M-V, whose marks were 0.3 V, 50% and 85%, was passed. For the 4 with this case's charges, the mean error was +0.19. For the 47 with only water's ligands, the mean error was +0.14, with a standard deviation of 0.27. Too few have this ion to give an error for those.", "scatter": "Independent searches of one solute's outer waters scatter by about 6 kJ/mol, which here is a standard deviation of about 0.05 in the value.", "standard potential against the hydrogen electrode, in V": {"ωB97M-V": 0.16, "PBE0-D3(BJ)": 0.19, "r²SCAN-D4": -0.22}, "agreement": "The 3 methods differ in sign, and span 0.41, or 256% of ωB97M-V's value. They share the structures and the model of the water, whose errors aren't in that spread."}, {"model": "with no outer waters", "equation": "[MoO₂(OH)(H₂O)₃]⁺ + e⁻ ⇌ [MoO(OH)₃(H₂O)] + H₂O", "known_error": "Against 76 potentials that were measured, or follow from measured constants, ωB97M-V's values with no outer waters were 0.47 V off on average (83% of their mean size), with a mean error of +0.43. The other methods' average misses were: PBE0-D3(BJ) 0.36, r²SCAN-D4 0.27, LC-ωPBE-D3(BJ) 0.44, CCSD(T) 0.29 (on 12). Between like-charged cases that differ only in the ion or the ligand, the 104 changes were off by 29% of their measured mean size, and 99% of the 83 of 0.2 V or more had the right sign. Within one oxidation state, the 46 changes were off by 18% of their measured mean size, and 100% of the 35 of 0.2 V or more had the right sign. The check of ωB97M-V, whose marks were 0.3 V, 50% and 85%, was missed. For the 4 with this case's charges, the mean error was +0.48. For the 47 with only water's ligands, the mean error was +0.43, with a standard deviation of 0.37. Too few have this ion to give an error for those.", "standard potential against the hydrogen electrode, in V": {"ωB97M-V": 0.59, "PBE0-D3(BJ)": 0.4, "r²SCAN-D4": 0.06, "LC-ωPBE-D3(BJ)": 0.55}, "agreement": "The 4 methods agree in sign, and span 0.53, or 90% of ωB97M-V's value. They share the structures and the model of the water, whose errors aren't in that spread.", "in_another_continuum": {"ωB97M-V in C-PCM": 0.75}}], "free_energy's_parts_kJ_per_mol, with H₂ as the reductant": {"ωB97M-V energy in a vacuum": 825.3, "ωB97M-V SMD solvation": 283.2, "the protons' cited hydration": -1112.5, "B3LYP-D4 nuclear motion, with spin and symmetry": -53.1, "total with no outer waters": -57.2, "ωB97M-V change to the model with outer waters": 41.6, "total with 12 outer waters": -15.6}, "species": [{"species": "[MoO₂(OH)(H₂O)₃]⁺", "spin": "singlet", "coordination_number": 6, "shape": "distorted octahedral", "opposite_each_other": ["H₂O and O", "H₂O and O", "H₂O and OH"], "bonds_to_the_centre": [{"donor": "O", "B3LYP-D4_lengths_Å": [1.693, 1.693], "ωB97M-V_bond_orders": [1.8, 1.81]}, {"donor": "OH", "B3LYP-D4_lengths_Å": [1.879], "ωB97M-V_bond_orders": [0.87]}, {"donor": "H₂O", "B3LYP-D4_lengths_Å": [2.191, 2.282, 2.3], "ωB97M-V_bond_orders": [0.3, 0.22, 0.21]}], "ωB97M-V_charges_e": {"Mo": 1.9, "H₂O, on average": 0.18, "O, on average": -0.55, "OH": -0.33}, "most_positive_proton": {"on": "O", "ωB97M-V_charge_e": 0.454, "B3LYP-D4_bond_length_Å": 0.974}, "ωB97M-V_levels_eV": {"highest filled": -11.496, "lowest empty": -0.545}, "ωB97M-V_dipole_D": 16.25, "ωB97M-V_SMD_solvation_energy_kJ_per_mol": -426.1, "B3LYP-D4_zero_point_energy_kJ_per_mol": 247.7, "symmetry_number": 1, "searched": {"relaxations by the learned potential": 264, "constitutions ranked by DFT": 13, "forms that DFT began to relax": 7}, "other_forms": [{"form": "[MoO₂(OH)(H₂O)₂]⁺", "spin": "singlet", "shape": "trigonal bipyramidal", "donors": {"H₂O": 2, "O": 2, "OH": 1}, "free_energy_above_it_with_no_outer_waters_kJ_per_mol": {"ωB97M-V": 20.5, "PBE0-D3(BJ)": 16.9, "r²SCAN-D4": 23.8, "LC-ωPBE-D3(BJ)": 17.7}}], "B3LYP-D4_harmonic_wavenumbers_cm⁻¹": "60i 114 141 144 178 185 195 210 238 257 280 286 303 333 352 367 390 435 498 631 643 653 740 749 942 1001 1581 1587 1594 3713 3732 3735 3738 3788 3807 3816", "B3LYP-D4_atoms_Å": "Mo 0.000 0.000 0.000; O -0.610 1.607 -1.528; O -0.579 1.792 1.288; O 0.528 -0.695 1.450; O 0.626 -0.978 -1.232; O -1.829 -0.419 -0.087; O 1.810 1.225 -0.157; H -0.075 2.415 -1.602; H -1.535 1.902 -1.472; H -0.713 2.668 0.890; H -0.082 1.932 2.112; H -2.381 -0.261 0.701; H 1.842 2.066 0.333; H 2.144 1.407 -1.053", "its_clusters_with_outer_waters": [{"hydrogen_bonds_given_to_the_outer_waters": 7, "hydrogen_bonds_taken_from_them": 3, "ωB97M-V_charge_on_them_e": 0.48, "B3LYP-D4_bonds_to_the_centre_Å": {"O": [1.698, 1.71], "OH": [1.876], "H₂O": [2.108, 2.275, 2.318]}, "ωB97M-V_chemical_potential_less_that_with_no_outer_waters_kJ_per_mol": -24.2}, {"hydrogen_bonds_given_to_the_outer_waters": 7, "hydrogen_bonds_taken_from_them": 2, "ωB97M-V_charge_on_them_e": 0.56, "B3LYP-D4_bonds_to_the_centre_Å": {"O": [1.711, 1.714], "OH": [1.861], "H₂O": [2.123, 2.235, 2.24]}, "ωB97M-V_chemical_potential_less_that_with_no_outer_waters_kJ_per_mol": -38.7}, {"hydrogen_bonds_given_to_the_outer_waters": 7, "hydrogen_bonds_taken_from_them": 2, "ωB97M-V_charge_on_them_e": 0.56, "B3LYP-D4_bonds_to_the_centre_Å": {"O": [1.711, 1.713], "OH": [1.858], "H₂O": [2.168, 2.19, 2.246]}, "ωB97M-V_chemical_potential_less_that_with_no_outer_waters_kJ_per_mol": -41.0}], "the_first_cluster's_B3LYP-D4_atoms_Å": "Mo 0.000 0.000 0.000; O -0.964 0.055 -2.060; O -1.214 1.974 0.011; O 0.634 0.485 1.513; O 0.896 -1.376 -0.433; O -1.633 -0.814 0.435; O 1.315 1.303 -1.008; H -0.594 0.696 -2.696; H -1.966 0.163 -2.087; H -1.251 2.457 -0.855; H -0.890 2.640 0.685; H -2.449 -0.284 0.631; H 1.493 2.219 -0.579; H 1.191 1.453 -1.994; O 1.272 -0.401 -5.130; H 0.748 -1.096 -4.658; H 0.885 -0.350 -6.017; O -0.162 -2.177 -3.586; H -0.530 -1.497 -2.981; H -0.934 -2.563 -4.027; O -1.208 3.359 -2.341; H -0.701 2.805 -2.972; H -2.056 3.547 -2.773; O -0.297 3.711 1.799; H -0.180 3.227 2.651; H -0.807 4.535 1.985; O -1.705 6.022 2.280; H -1.308 6.791 1.841; H -2.613 5.990 1.940; O 0.207 1.961 3.851; H 0.366 1.317 3.129; H -0.576 1.628 4.315; O -3.588 0.255 -2.112; H -3.832 0.543 -1.204; H -3.906 0.957 -2.699; O 2.236 3.976 -4.046; H 2.070 4.402 -4.901; H 1.782 4.546 -3.380; O 1.791 3.600 0.038; H 1.524 4.245 -0.658; H 1.106 3.707 0.742; O -3.671 0.950 0.557; H -2.927 1.593 0.492; H -4.243 1.241 1.283; O 0.772 1.748 -3.554; H 0.980 1.016 -4.192; H 1.317 2.533 -3.823; O 0.826 5.175 -2.014; H -0.026 4.690 -2.124; H 0.600 6.112 -1.917"}, {"species": "[MoO(OH)₃(H₂O)]", "spin": "doublet", "spins_tried": ["doublet"], "ωB97M-V_⟨S²⟩": 0.755, "coordination_number": 5, "shape": "distorted trigonal bipyramidal", "opposite_each_other": ["H₂O and OH"], "bonds_to_the_centre": [{"donor": "O", "B3LYP-D4_lengths_Å": [1.694], "ωB97M-V_bond_orders": [1.79]}, {"donor": "OH", "B3LYP-D4_lengths_Å": [1.934, 1.94, 1.941], "ωB97M-V_bond_orders": [0.76, 0.72, 0.72]}, {"donor": "H₂O", "B3LYP-D4_lengths_Å": [2.186], "ωB97M-V_bond_orders": [0.29]}], "ωB97M-V_charges_e": {"Mo": 1.84, "OH, on average": -0.47, "O": -0.63, "H₂O": 0.2}, "ωB97M-V_spin_on_the_centre": 0.99, "most_positive_proton": {"on": "O", "ωB97M-V_charge_e": 0.447, "B3LYP-D4_bond_length_Å": 0.973}, "ωB97M-V_levels_eV": {"highest filled": -9.042, "lowest empty": 0.038}, "ωB97M-V_dipole_D": 5.9, "ωB97M-V_SMD_solvation_energy_kJ_per_mol": -112.2, "B3LYP-D4_zero_point_energy_kJ_per_mol": 178.0, "symmetry_number": 1, "searched": {"relaxations by the learned potential": 264, "constitutions ranked by DFT": 15, "forms that DFT began to relax": 6}, "other_forms": [{"form": "[MoO(OH)₃(H₂O)₂]", "spin": "doublet", "shape": "octahedral", "donors": {"O": 1, "OH": 3, "H₂O": 2}, "free_energy_above_it_with_no_outer_waters_kJ_per_mol": {"ωB97M-V": 12.3, "PBE0-D3(BJ)": 17.5, "r²SCAN-D4": 11.6, "LC-ωPBE-D3(BJ)": 15.5}}], "B3LYP-D4_harmonic_wavenumbers_cm⁻¹": "106 149 184 191 227 240 262 288 321 332 353 395 422 575 595 630 656 755 767 965 989 1573 3720 3752 3754 3760 3795", "B3LYP-D4_atoms_Å": "Mo 0.000 0.000 0.000; O -1.922 -0.132 0.171; O 0.123 -1.294 1.441; O -0.082 1.937 0.074; O 0.338 -0.626 -1.537; O 2.058 0.403 0.615; H -0.724 -1.668 1.739; H -2.445 0.586 -0.224; H -0.958 2.357 0.077; H 2.315 1.331 0.759; H 2.416 -0.110 1.361", "forms_compared_with_outer_waters": {"about": "Each is from its own search, and as DFT left it. Their free energies are by ωB97M-V and the learned potential's vibrations, and are unsure by about 10 kJ/mol. ", "forms": [{"form": "[MoO(OH)₃(H₂O)]", "spin": "doublet", "shape": "trigonal bipyramidal", "donors": {"OH": 3, "O": 1, "H₂O": 1}, "free_energy_kJ_per_mol": 0}, {"form": "[MoO(OH)₃(H₂O)₂]", "spin": "doublet", "shape": "octahedral", "donors": {"O": 1, "OH": 3, "H₂O": 2}, "free_energy_kJ_per_mol": 7}]}, "its_clusters_with_outer_waters": [{"hydrogen_bonds_given_to_the_outer_waters": 5, "hydrogen_bonds_taken_from_them": 6, "ωB97M-V_charge_on_them_e": 0.0, "B3LYP-D4_bonds_to_the_centre_Å": {"O": [1.686], "OH": [1.956, 1.964, 1.967], "H₂O": [2.107]}, "ωB97M-V_chemical_potential_less_that_with_no_outer_waters_kJ_per_mol": -11.5}, {"hydrogen_bonds_given_to_the_outer_waters": 5, "hydrogen_bonds_taken_from_them": 5, "ωB97M-V_charge_on_them_e": 0.06, "B3LYP-D4_bonds_to_the_centre_Å": {"O": [1.688], "OH": [1.952, 1.966, 1.971], "H₂O": [2.087]}, "ωB97M-V_chemical_potential_less_that_with_no_outer_waters_kJ_per_mol": -6.6}], "the_first_cluster's_B3LYP-D4_atoms_Å": "Mo 0.000 0.000 0.000; O -1.940 0.125 0.297; O 0.073 -0.985 1.689; O -0.040 1.904 -0.479; O 0.173 -1.000 -1.346; O 2.000 0.444 0.492; H -0.733 -1.462 2.017; H -2.374 0.890 -0.140; H -0.933 2.273 -0.672; H 2.330 1.388 0.661; H 2.415 -0.150 1.182; O 2.703 0.555 4.497; H 3.279 1.301 4.273; H 1.790 0.852 4.253; O -2.689 3.530 1.994; H -2.784 2.631 2.409; H -3.325 4.107 2.441; O 2.664 -1.266 2.427; H 1.687 -1.392 2.341; H 2.768 -0.669 3.210; O 0.124 3.301 1.957; H -0.813 3.573 2.063; H 0.129 2.845 1.085; O -2.675 2.665 -0.596; H -3.235 3.116 -1.245; H -2.813 3.116 0.272; O 0.155 1.078 3.615; H 0.198 1.885 3.044; H 0.187 0.331 2.975; O -3.396 -2.147 0.314; H -4.337 -1.924 0.375; H -2.926 -1.278 0.229; O 1.922 3.428 -1.560; H 1.153 2.882 -1.253; H 1.558 4.311 -1.726; O -2.045 -2.401 2.689; H -2.641 -2.394 1.900; H -2.476 -1.811 3.326; O -2.642 0.960 2.883; H -1.775 0.979 3.339; H -2.422 0.579 2.002; O 2.911 2.855 0.917; H 2.669 3.234 0.036; H 2.281 3.263 1.535; O 4.038 -3.649 2.675; H 3.530 -2.806 2.613; H 3.695 -4.084 3.470"}], "run_times": ["a search by a learned potential (OrbMol-v2, with a cheap continuum), with single points by B3LYP-D4 in C-PCM water in PySCF, 3 runs (3 to 17 atoms): 18 to 151 s each on 8 vCPUs (AMD EPYC).", "relaxation of the likeliest forms by B3LYP-D4 in C-PCM water, in PySCF, 2 runs (14 atoms): 242 to 350 s each on 8 vCPUs (AMD EPYC).", "a search by a learned potential (OrbMol-v2, with a cheap continuum), with single points and forces by B3LYP-D4 in C-PCM water in PySCF, 2 runs (14 to 17 atoms): 161 to 196 s each on 8 vCPUs (AMD EPYC).", "relaxation of the likeliest forms by B3LYP-D4 in C-PCM water, in PySCF, 2 runs (3 to 11 atoms): 17 to 62 s each on 4 vCPUs (AMD EPYC).", "vibrations by B3LYP-D4 in C-PCM water, in PySCF, 4 runs (2 to 11 atoms): 5 to 342 s each on 4 vCPUs (AMD EPYC).", "def2-TZVPD single points in PySCF, in four functionals in SMD water, and in ωB97M-V also in C-PCM and a vacuum, 10 runs (2 to 14 atoms): 5 to 436 s each on 4 vCPUs (AMD EPYC, Intel Xeon).", "vibrations by B3LYP-D4 in C-PCM water, in PySCF, 2 runs (14 atoms): 199 to 214 s each on 16 vCPUs (AMD EPYC).", "a search for forms with more bound waters by a learned potential (OrbMol-v2, with a cheap continuum), with single points by B3LYP-D4 in C-PCM water in PySCF (17 atoms): 53 s on 8 vCPUs (AMD EPYC).", "a search of outer waters by a learned potential (OrbMol-v2, with a cheap continuum), 7 runs (47 to 50 atoms): 547 to 1,286 s each on 32 vCPUs (AMD EPYC, Intel Xeon).", "relaxation with outer waters by B3LYP-D4 in C-PCM water, in PySCF, 14 runs (47 to 50 atoms): 809 to 1,419 s each on 16 vCPUs (AMD EPYC, Intel Xeon).", "a search of outer waters by a learned potential (OrbMol-v2, with a cheap continuum), with a closed-shell stand-in for the centre, 7 runs (47 to 50 atoms): 567 to 1,173 s each on 32 vCPUs (AMD EPYC, Intel Xeon).", "vibrations with outer waters by B3LYP-D4 in C-PCM water, in PySCF, 10 runs (47 to 50 atoms): 1,412 to 1,998 s each on 32 vCPUs (AMD EPYC, Intel Xeon).", "def2-TZVPD single points in PySCF, in three functionals in SMD water, 7 runs (47 to 50 atoms): 936 to 1,502 s each on 16 vCPUs (AMD EPYC, Intel Xeon).", "relaxation by B3LYP-D4 in C-PCM water, in PySCF (2 atoms): 17 s on 4 vCPUs (AMD EPYC)."]}